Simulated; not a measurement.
{"formula": "TbAu2In", "space_group": "Fm-3m", "property": "Bader charges", "method": {"name": "r²SCAN, with Bader's analysis of the density", "program": "our DFT code", "known_error": "In our tests on ten compounds of lanthanides with 4f in the core, our DFT code's charge on the lanthanide was 0.03 to 0.08 e higher than VASP's, and no other element's differed by more."}, "notes": ["A Bader charge is not an oxidation state: in a salt it's usually smaller, and in an alloy it also counts how the atoms share the space.", "Our own script averages the atoms' charges, and gives any maximum of the density on a bond between two like atoms of a non-metal or metalloid to those atoms.", "Electrons between the atoms, as in an electride, count as an atom's unless the density has a maximum there.", "The values leave out spin–orbit coupling.", "The remaining notes are on the crystal's structure and ground state.", "Tb is calculated as trivalent, with its 4f electrons held in the core, so their moment and levels are left out. Its PAW file is pslibrary's, regenerated with an added f projector that was set by agreement with VASP.", "The ground state's values with spin–orbit coupling are our DFT code's without it, plus the changes that VASP finds in r²SCAN, since our DFT code can't add it with our PAW files that hold 4f electrons in the core."], "structure": {"cell": {"a": 6.953}, "sites": [["Tb", "4a", 0, 0, 0], ["Au", "8c", 0.25, 0.25, 0.25], ["In", "4b", 0.5, 0.5, 0.5]], "relaxed_in": "r²SCAN", "starting_structure": "a measured one from the Crystallography Open Database"}, "values": {"mean_charges_e": {"Tb": 1.68, "Au": -1.05, "In": 0.42}, "mean_basin_volumes_Å3": {"Tb": 15.9, "Au": 24.5, "In": 19.2}}, "ground_state": {"method": "r²SCAN", "program": "our DFT code", "energy_above_hull_meV_per_atom": 0, "magnetic_order_without_4f_moments": "none"}, "run_times": {"this_property": ["Our DFT code, r²SCAN single point with Bader charges (4 atoms, 14×14×14 k-mesh): 9 s on 4 vCPUs (AMD EPYC)."]}}